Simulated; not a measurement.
{"formula": "TiTa6W5", "space_group": "Immm", "property": "electric field gradients and quadrupole couplings", "method": {"name": "r²SCAN", "program": "dft", "known_error": "In our tests on 74 crystals, 83 quadrupole couplings of various elements lay typically 10% from the measured ones, and within 25% four times in five, though small ones can be far off."}, "notes": ["The gradients are for atoms at rest. Vzz is the tensor's principal value of largest size. A coupling is the size of eQVzz/h, for the isotope's tabulated quadrupole moment Q (Stone, IAEA, INDC(NDS)-0833, 2021). A site's number counts its element's sites in the structure's order.", "Spin–orbit coupling is left out, which can move the gradients at and beside Ta and W. In our tests it moved some heavy elements' by next to nothing, and Bi's in Bi₂Se₃ by over half.", "We haven't compared a gradient at W1 and W2 with measurement, so the known error doesn't cover it."], "caution": "Some of these results are doubtful; see the notes after them.", "values": {"sites": {"Ti": {"Vzz_1e21_V_per_m2": 0.68, "asymmetry": 0.06, "Vzz_axis": "along b", "isotope": "49Ti", "quadrupole_coupling_size_MHz": 4.07, "highest_NQR_line_MHz": 0.872}, "Ta1": {"Vzz_1e21_V_per_m2": 9.58, "asymmetry": 0.61, "isotope": "181Ta", "quadrupole_coupling_size_MHz": 734, "highest_NQR_line_MHz": 151}, "Ta2": {"Vzz_1e21_V_per_m2": 7.18, "asymmetry": 0.27, "isotope": "181Ta", "quadrupole_coupling_size_MHz": 550, "highest_NQR_line_MHz": 117}, "W1": {"Vzz_1e21_V_per_m2": 2.88, "asymmetry": 0.78}, "W2": {"Vzz_1e21_V_per_m2": -2.36, "asymmetry": 0.24}, "W3": {"Vzz_1e21_V_per_m2": null}}}, "structure": {"cell": {"a": 4.56, "b": 6.47, "c": 13.746}, "sites": [["Ti", "2a", 0, 0, 0], ["Ta", "4h", 0, 0.2452, 0.5], ["Ta", "8l", 0, 0.2526, 0.1684], ["W", "2d", 0.5, 0, 0.5], ["W", "4i", 0, 0, 0.3324], ["W", "4j", 0.5, 0, 0.1627]], "relaxed_in": "r²SCAN", "starting_structure": "a calculated one from the Alexandria database"}, "ground_state": {"method": "r²SCAN", "program": "dft", "energy_above_hull_meV_per_atom": 13, "magnetic_order": "none"}, "notes_on_the_results": {"notes": ["In 10²¹ V/m², Vzz comes out as −1.7 (asymmetry 0.78) at W3. That isn't given as a value, since it changes much with the k-points.", "At Ti, a coarser mesh of k-points changes the gradient by 14%.", "At Ta1, Ta2, W1 and W2, a coarser mesh of k-points may change the gradient by up to a quarter, or by 0.04 × 10²¹ V/m² where it is small."]}, "run_times": {"this_property": ["r²SCAN single point with electric field gradients, 2 runs (12 atoms): 11 s (480 k-points) and 23 s (960 k-points) on 16 vCPUs (AMD EPYC)."]}}